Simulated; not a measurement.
{"formula": "Ta3Nb2Au2", "space_group": "P-1", "property": "Bader charges", "method": {"name": "r²SCAN, with Bader's analysis of the density", "program": "our DFT code", "known_error": "In our tests on over 100 crystals, our DFT code's and VASP's mean charges of an element differed by 0.01 e in the median, and by about 0.3 e at most, in perchlorates, where our DFT code's match a calculation with all the electrons."}, "notes": ["Sites are numbered by element in the order of the structure's list, and are given only where an element's atoms differ by 0.05 e or more.", "A Bader charge is not an oxidation state: in a salt it's usually smaller, and in an alloy it also counts how the atoms share the space.", "Our own script averages the atoms' charges, and gives any maximum of the density on a bond between two like atoms of a non-metal or metalloid to those atoms.", "Electrons between the atoms, as in an electride, count as an atom's unless the density has a maximum there.", "The values leave out spin–orbit coupling."], "structure": {"cell": {"a": 2.786, "b": 7.127, "c": 7.262, "alpha": 118.64, "beta": 93.51, "gamma": 98.9}, "sites": [["Ta", "1a", 0, 0, 0], ["Ta", "2i", 0.2691, 0.7284, 0.149], ["Nb", "2i", 0.1439, 0.8528, 0.5739], ["Au", "2i", 0.4709, 0.5684, 0.7231]], "relaxed_in": "r²SCAN", "starting_structure": "a calculated one from the Alexandria database"}, "values": {"mean_charges_e": {"Ta": 0.37, "Nb": 0.49, "Au": -1.04}, "charges_of_unlike_sites_e": {"Ta1": 0.41, "Ta2": 0.35}, "mean_basin_volumes_Å3": {"Ta": 16.8, "Nb": 16.0, "Au": 20.5}}, "ground_state": {"method": "r²SCAN", "program": "our DFT code", "energy_above_hull_meV_per_atom": 96, "magnetic_order": "none"}, "run_times": {"this_property": ["Our DFT code, r²SCAN single point with Bader charges (7 atoms, 756 k-points): 13 s on 16 vCPUs (AMD EPYC)."]}}